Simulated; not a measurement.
{"formula": "Hf3ZrCo8", "space_group": "R3m", "property": "relaxed structure and formation energy", "method": {"name": "r²SCAN", "program": "dft", "known_error": "On magnetic metals in our tests, it missed measured formation enthalpies by 0.08 eV per atom and volumes by 2% on average. Its competing phases and elements may have used any of our builds. Put on one zero, their energies agreed within 0.13 meV per atom in nine of ten, but about one magnetic run in fifty ended in another state."}, "notes": ["A learned potential took the relaxation's first steps, and DFT finished it. No distortion of lower symmetry was looked for, except any that an order of spins or orbitals brings, so the crystal may be unstable against one.", "The values with spin–orbit coupling rest on a further run, with no atom moved and the spins started along c. All the others leave it out.", "The hull is built from a list of measured and predicted phases of these elements, in the same method. Most of those were relaxed by a learned potential and then loosely by DFT, which in a few left the potential's cell as it was.", "In our tests the cohesive energies of 22 transition metals missed by 0.4 eV per atom on average, and a compound carries its elements' errors in proportion.", "The states at the Fermi level are averaged over about 0.1 eV.", "A label such as Hf1 counts that element's sites, in the structure's order.", "The formation energy is relative to hcp Hf, ω-Zr (lower in r²SCAN than its usual form) and ferromagnetic fcc Co (lower in r²SCAN than its usual form).", "Our list of phases has no other structure of this formula, so none was compared.", "r²SCAN puts the magnetic metals Cr, Fe and Co too low in energy beside many of their compounds, so one that has been made can seem unstable, most of all where that element is among its competing phases. In our tests, the formation energies of CoSb, Co₂P, Zr₂Co, HfCo₂, FeGe, FeSi and Cr₃Si lay about 0.1 to 0.2 eV per atom above measured ones, but those of Pt's alloys with Cr or Fe (CrPt₃, FePt, FePt₃ and Fe₃Pt) lay about as far below.", "r²SCAN can give a metal moments that are too large, or that the real one lacks, and can choose the wrong order."], "values": {"formation_energy_eV_per_atom": -0.259, "energy_above_hull_meV_per_atom": 32, "cohesive_energy_eV_per_atom": 5.48, "band_gap_eV": 0.0, "states_at_fermi_level_per_eV_per_atom": 0.46, "unenhanced_sommerfeld_coefficient_mJ_per_K2_per_mol_of_atoms": 1.09, "density_g_per_cm3": 11.08, "volume_Å3_per_atom": 13.72, "magnetic_order": "ferromagnetic", "kind_of_order_is_decided_in_this_method": true, "net_moment_μB_per_formula_unit": 8.13, "formation_energy_with_spin_orbit_eV_per_atom": -0.264, "band_gap_with_spin_orbit_eV": 0.0, "states_at_fermi_level_with_spin_orbit_per_eV_per_atom": 0.47, "dimensions_of_bonding": 3, "is_polar": true, "nearest_neighbours_Å": {"Co–Co": 2.44, "Hf–Co": 2.85, "Zr–Co": 2.86}, "neighbours": {"Hf1": "12 Co (9 at 2.86 and 3 at 2.87 Å), 1 Hf at 2.99 Å and 3 Zr at 2.99 Å", "Hf2": "12 Co (3 at 2.85 and 9 at 2.86 Å) and 4 Hf at 2.99 Å", "Hf3": "12 Co (3 at 2.85 and 9 at 2.86 Å), 3 Hf at 2.99 Å and 1 Zr at 2.99 Å", "Zr": "12 Co (3 at 2.86 and 9 at 2.87 Å) and 4 Hf at 2.99 Å", "Co1": "6 Co (3 at 2.44 and 3 at 2.45 Å), 3 Hf at 2.86 Å and 3 Zr at 2.86 Å [icosahedron]", "Co2": "6 Co at 2.44 Å and 6 Hf at 2.86 Å [icosahedron]", "Co3": "6 Co (4 at 2.44 and 2 at 2.45 Å), 5 Hf (1 at 2.85 and 4 at 2.86 Å) and 1 Zr at 2.87 Å [icosahedron]", "Co4": "6 Co (5 at 2.44 and 1 at 2.45 Å), 4 Hf (1 at 2.85, 2 at 2.86 and 1 at 2.87 Å) and 2 Zr at 2.87 Å [icosahedron]"}, "lowest_mixture_of_other_formulas": [{"formula": "HfCo", "space_group": "Pm-3m", "share_of_atoms": 0.431, "formation_energy_eV_per_atom": -0.412, "structure_is_from": "the Materials Project"}, {"formula": "Zr6Co23", "space_group": "Fm-3m", "share_of_atoms": 0.403, "formation_energy_eV_per_atom": -0.195, "structure_is_from": "the Materials Project"}, {"formula": "Hf6Co23", "space_group": "Fm-3m", "share_of_atoms": 0.166, "formation_energy_eV_per_atom": -0.211, "structure_is_from": "the Materials Project"}], "energy_above_that_mixture_meV_per_atom": 32}, "structure": {"cell": {"a": 4.882, "c": 23.92}, "sites": [["Hf", "3a", 0, 0, 0], ["Hf", "3a", 0, 0, 0.1248], ["Hf", "3a", 0, 0, 0.4996], ["Zr", "3a", 0, 0, 0.6248], ["Co", "3a", 0, 0, 0.3124], ["Co", "3a", 0, 0, 0.8123], ["Co", "9b", 0.1664, 0.8336, 0.3959], ["Co", "9b", 0.1667, 0.8333, 0.8953]], "relaxed_in": "r²SCAN", "before_relaxation": {"source": "a calculated one from the Alexandria database", "space_group": "R3m", "cell": {"a": 4.868, "c": 23.865}, "sites": [["Hf", "3a", 0, 0, 0], ["Hf", "3a", 0, 0, 0.1249], ["Hf", "3a", 0, 0, 0.4997], ["Zr", "3a", 0, 0, 0.6248], ["Co", "3a", 0, 0, 0.3125], ["Co", "3a", 0, 0, 0.8124], ["Co", "9b", 0.166, 0.834, 0.3961], ["Co", "9b", 0.1667, 0.8333, 0.8952]]}}, "notes_on_the_results": {"notes": ["The relaxed crystal is itself among the listed phases, one from Alexandria."]}, "run_times": {"relaxation_and_ground_state": ["The learned potential PET-OMat, first guess at the structure, which DFT may not use (12 atoms): 11 s on 4 vCPUs (AMD EPYC).", "r²SCAN single point, 2 runs (12 atoms, spin-polarised): 58 s (64 k-points) and 2.0 min (256 k-points, light settings) on 4 vCPUs (Intel Xeon).", "r²SCAN relaxation, 3 runs (spin-polarised): from 29 s (12 atoms, 256 k-points, 5 steps) to 46 s (24 atoms, 128 k-points, 5 steps) on 16 vCPUs, summing to 1.8 min.", "r²SCAN single point, 9 runs (12 atoms, 256 k-points, light settings): from 27 s to 1.7 min (spin-polarised) on 4 vCPUs (Intel Xeon), summing to 8.7 min.", "r²SCAN single point, 13 runs (spin-polarised): from 24 s to 65 s (both of those: 24 atoms, 128 k-points, light settings) on 16 vCPUs, summing to 7.3 min.", "r²SCAN single point with band energies (12 atoms, 500 k-points, bands at 154 k-points, spin-polarised): 45 s on 16 vCPUs (AMD EPYC).", "r²SCAN single point with density of states (12 atoms, 108 k-points, 864-point k-mesh for the density of states, spin-polarised): 21 s on 16 vCPUs (Intel Xeon).", "r²SCAN+SOC single point with density of states (12 atoms, 108 k-points, 864-point k-mesh for the density of states): 59 s on 16 vCPUs (AMD EPYC).", "Together these used 3.8 vCPU-hours."]}}